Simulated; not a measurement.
{"formula": "Ba2Ag4Sn3Sb", "space_group": "P-4m2", "property": "Mössbauer parameters", "of": {"nucleus": "119Sn"}, "method": {"name": "r²SCAN", "program": "dft", "known_error": "In our tests its isomer shifts missed 27 measured ones by 0.12 mm/s on average, and its splittings were typically a quarter off, and too large for tin(II)."}, "notes": ["The parameters are for atoms at rest. Velocities are for the γ ray of 23.87 keV. The splitting has the sign of eQVzz, for the excited level's tabulated quadrupole moment Q of −132 mb (Stone, IAEA, INDC(NDS)-0833, 2021). A site's number counts its element's sites in the structure's order.", "The isomer shift is against CaSnO₃ or SnO₂, from the density at the nucleus by a straight line that is fitted to the measured shifts of 27 sites. How well it ranks similar crystals hasn't been tested.", "Spin–orbit coupling is left out, which can move the gradients at and beside Sn and Sb. In our tests it moved some heavy elements' by next to nothing, and Bi's in Bi₂Se₃ by over half."], "structure": {"cell": {"a": 4.865, "c": 11.429}, "sites": [["Ba", "2g", 0, 0.5, 0.2446], ["Ag", "1a", 0, 0, 0], ["Ag", "1b", 0.5, 0.5, 0], ["Ag", "2g", 0, 0.5, 0.6341], ["Sn", "1c", 0.5, 0.5, 0.5], ["Sn", "2g", 0, 0.5, 0.8762], ["Sb", "1d", 0, 0, 0.5]], "relaxed_in": "r²SCAN", "starting_structure": "a calculated one from the Alexandria database"}, "values": {"sites": {"Sn1": {"isomer_shift_mm_per_s": 2.5, "quadrupole_splitting_mm_per_s": 1.93, "Vzz_1e21_V_per_m2": -23.3, "asymmetry": 0, "Vzz_axis": "along c"}, "Sn2": {"isomer_shift_mm_per_s": 1.97, "quadrupole_splitting_mm_per_s": -0.24, "Vzz_1e21_V_per_m2": 2.8, "asymmetry": 0.36, "Vzz_axis": "along c (towards a neighbouring Ag)"}}, "mean_isomer_shift_mm_per_s": 2.14}, "ground_state": {"method": "r²SCAN", "program": "dft", "energy_above_hull_meV_per_atom": 72, "magnetic_order": "none"}, "notes_on_the_results": {"notes": ["At Sn2, a coarser mesh of k-points changes the quadrupole splitting by 0.02 mm/s.", "By Löwdin's projections, Sn1's valence shell holds 1.63 s and 2.77 p electrons, of which the p orbital along the axis of Vzz holds 1.13 electrons, and the two across it 0.82 each on average; Sn2's valence shell holds 1.51 s and 3.17 p electrons, of which the p orbital along the axis of Vzz holds 1.03 electrons, and the two across it 1.07 each on average. These counts move charge from anions to cations, so they compare only between sites with like neighbours, and to about 0.03 electron. In our tests such counts followed large changes of a gradient, but not always those of about 10%. In a few test crystals an s electron was worth about +3.6 mm/s of shift, and a p electron −0.4."]}, "run_times": {"this_property": ["r²SCAN single point with electric field gradients, 2 runs (10 atoms): 19 s (726 k-points) and 31 s (1,440 k-points) on 16 vCPUs (AMD EPYC).", "r²SCAN single point (10 atoms, 300 k-points): 40 s on 4 vCPUs (AMD EPYC).", "Together these used 16 vCPU-minutes."]}}